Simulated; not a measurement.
{"material": "amorphous Si₆₆Al₂₇Ti₇ oxide", "family": "silicate, aluminate and oxynitride glasses", "design": {"Al": 27, "Mg": 0, "Sr": 0, "La": 0, "Y": 0, "Sc": 0, "Ta": 0, "Ti": 7, "nitrogen": 0}, "nominal_atomic_percent": {"Si": 23.04, "Al": 9.42, "Ti": 2.44, "O": 65.1}, "method": "A learned potential (a NEP fitted to r²SCAN) cooled 16 melts of about 401 atoms from 3832 K at 7 K/ps in LAMMPS. Anions were kept from pairing in the melts, and any percentage of N in the name is of the anions. The densities and neighbours are the potential's, at 300 K, over the 16 that stayed amorphous. The mean coordination counts the anions around a cation, which lie within 2.4 Å of Al, 2.1 Å of Si and 2.55 Å of Ti. The neighbours are counted in the same way. The rest are means over small cells, which the potential quenched faster. r²SCAN in the DFT code relaxed the atoms without spin, in a cell whose volume the potential had set, and HSE06 was run on the result. A gap lies between a cell's highest filled and lowest empty levels at Γ, so tail and defect states count. The formation energy is from the elements' crystals and O₂ and N₂ molecules, with no correction. The quench is many orders of magnitude faster than any real melt's, and the glass has no hydrogen or pores, so a deposited film may be denser or lighter. This composition may crystallise or unmix when it is really melted.", "check_against_measurements": {"summary": "This method's density was compared with 56 measurements on bulk silicate, aluminate and oxynitride glasses, of which 23 were new after the potential's last refit. It was 4% low on average and 11% low at worst, in the only glass with Ta, and a change between two glasses was off by 3.7% (root mean square). Only one glass had Ti, and every one with nitrogen also had Mg, Sr, Sc, Y or La. The number density is the same quantity over the known mean mass, so it has the same errors. No deposited film was compared, and nor was any gap, formation energy or coordination number.", "properties": {"density": {"bar": "met", "least_change_taken_as_resolved": "8%"}, "number density": {"bar": "met", "least_change_taken_as_resolved": "8%"}}}, "density_g_per_cm3": {"mean": 2.358, "standard_error": 0.01}, "atoms_per_nm3": {"mean": 68.949, "standard_error": 0.296}, "mean_coordination": {"mean": 4.087, "standard_error": 0.007}, "formation_energy_ev_per_atom": {"mean": -2.969, "standard_error": 0.006}, "r2scan_gap_ev": {"mean": 3.708, "standard_error": 0.197}, "hse06_gap_ev": {"mean": 5.083, "standard_error": 0.202}, "each_glass_density_g_per_cm3": [2.376, 2.416, 2.358, 2.344, 2.363, 2.353, 2.391, 2.362, 2.384, 2.391, 2.34, 2.244, 2.305, 2.358, 2.391, 2.352], "neighbours": {"Al": {"O": {"number": 4.153, "distance_angstrom": 1.797}}, "Si": {"O": {"number": 4.002, "distance_angstrom": 1.628}}, "Ti": {"O": {"number": 4.641, "distance_angstrom": 1.921}}}, "small_cells": {"asked": 6, "relaxed": 6, "with_hse06": 6, "whose_relaxation_ended_early": 0, "with_crystalline_order": 0}, "run_times": ["a learned potential's quench at 7 K/ps in LAMMPS, 4 melts to a run, 4 runs (401 atoms): 2,918 to 3,211 s each on 4 vCPUs (AMD EPYC).", "a learned potential's quench of 6 small cells in LAMMPS (80 atoms): 189 s on 4 vCPUs (AMD EPYC).", "r²SCAN relaxation, 6 runs (78 to 83 atoms): 26 to 82 s each on 16 vCPUs (Intel Xeon).", "r²SCAN single point, 6 runs (78 to 83 atoms): 10 to 16 s each on 16 vCPUs (Intel Xeon).", "HSE06 single point, 6 runs (78 to 83 atoms): 24 to 34 s each on 16 vCPUs (Intel Xeon)."]}